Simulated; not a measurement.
{"formula": "CdGa4As4Se", "space_group": "R3m", "property": "point defect", "of": {"defect": "Cd vacancy"}, "method": {"name": "DD-RSH-CAM supercell at one k-point, with the atoms held where r²SCAN left them after a search in PBEsol, and corrected for its size", "program": "VASP 6.6.1, with our DFT code for the band gap and the permittivities, and pydefect 0.10.1 for the correction"}, "notes": ["Charges from +2 to −2 were calculated, in a supercell of 70 atoms whose images lie 10.7 Å apart. There, at one mean-value k-point, away from Γ, VASP relaxed 22 defect structures with PBEsol, and then, with r²SCAN, the best at each charge that the defect held. A relaxation stops, often at its first step in the second functional, once it is predicted to gain under 4 meV more in the first or 8 meV in the second, and that gain is counted. One that runs out of steps may have up to 50 meV left. The size correction (after Kumagai and Oba) uses a static permittivity of 13.3 to 13.4 by axis.", "At a charge of 0 or above, the vacancy's holes can bond the anions around it in many ways. So further starting structures brought those anions together, or moved one towards the empty site. The most promising new structures, if any, were also relaxed in r²SCAN, and count where it finds them clearly lower. A still lower one isn't ruled out."], "values": {"host_band_gap_eV": 1.29, "stable_charges": [0, -1, -2], "further_charges_may_be_stable": true, "transition_levels": [{"charges": "0/-1", "above_valence_band_eV": null, "below_conduction_band_eV": null}, {"charges": "-1/-2", "above_valence_band_eV": 0.62, "below_conduction_band_eV": 0.67}]}, "structure": {"cell": {"a": 4.042, "c": 50.452}, "sites": [["Cd", "3a", 0, 0, 0], ["Ga", "3a", 0, 0, 0.1964], ["Ga", "3a", 0, 0, 0.4004], ["Ga", "3a", 0, 0, 0.5941], ["Ga", "3a", 0, 0, 0.7984], ["As", "3a", 0, 0, 0.0513], ["As", "3a", 0, 0, 0.2453], ["As", "3a", 0, 0, 0.4493], ["As", "3a", 0, 0, 0.8473], ["Se", "3a", 0, 0, 0.6422]], "relaxed_in": "r²SCAN", "starting_structure": "a calculated one from the Materials Project"}, "ground_state": {"method": "r²SCAN", "program": "our DFT code", "energy_above_hull_meV_per_atom": 24, "magnetic_order": "none"}, "notes_on_the_results": {"notes": ["VASP then ran DD-RSH-CAM on three of the defect's structures and on the perfect cell, with the atoms held. Those are the states that were stable in r²SCAN or might become so, and the hybrid hasn't tested any other charge. The valence-band top is the perfect cell's highest level, moved by r²SCAN's step from its k-point to the true top, and the gap of 1.3 eV is DD-RSH-CAM's by our DFT code. DD-RSH-CAM's share of exact exchange falls from 100% at short range to 9% at long range, which is the inverse of the crystal's electronic permittivity, and is half way between at 0.4 Å.", "As the Fermi level rises through the gap, the defect's charge goes from 0 to −1, then −2. (0/−1) isn't settled: at a charge of 0, a further hole may well be held like the one before it, but this method can't show by how much. (−1/−2) lies 0.62 eV above the valence-band top and 0.67 eV below the conduction-band bottom. It isn't known whether the defect can turn positive.", "Counting from the valence-band top, the study from r²SCAN's energies, in HSE06's gap of 1.1 eV, has (0/−1) not settled; (−1/−2) at 0.46 eV. That puts (−1/−2) 0.65 eV below HSE06's conduction-band bottom. That study's energy at a charge of −1 isn't plain r²SCAN's, whose self-interaction tends to spread a carrier. The trapped hole's energy is taken from its orbital, as calculated in the same structure without that carrier.", "At a charge of −2, its nearest As (at first 2.59 Å away) moves about 0.25 Å inwards, and its 3 nearest Se (at first 2.64 Å away) move about 0.3 Å inwards. At a charge of −1, with one unpaired electron and 67% of the atoms' spin on one As, its nearest As (at first 2.59 Å away) moves about 0.15 Å outwards, and its 3 nearest Se (at first 2.64 Å away) move about 0.3 Å inwards.", "With self-interaction taken out, the study in r²SCAN traps a hole 0.46 eV from the valence-band top, at a charge of −1. Methods can differ by half an eV or more on such a carrier, even on one structure.", "The remaining notes are on the crystal's structure and ground state.", "At its size, the gap in r²SCAN is typically 20 to 40% too narrow, by our tests, and can be under half the real one."], "on_the_method": {"known_error": "This sort of defect wasn't checked systematically, but donors' levels deeper than 0.1 eV were 0.4 eV from measured ones on average, and anion vacancies' 0.2 eV."}}, "run_times": {"this_property": ["Our DFT code, r²SCAN DFPT permittivity and Born charges with their ground state (10 atoms, 196 k-points, further k-points of its own for the field's response): 8.5 min on 4 vCPUs (Intel Xeon 6975P-C).", "Our DFT code, RPA@r²SCAN dielectric matrix at one q-point with its ground state (10 atoms, 4 k-points, 993 empty bands, 150 eV screening cutoff): 18 s on 16 vCPUs (AMD EPYC).", "Our DFT code, DD-RSH-CAM single point (10 atoms, 100 k-points): 74 min on 16 vCPUs (AMD EPYC).", "Our DFT code, DD-RSH-CAM's screened stand-in single point with band energies (10 atoms, 100 k-points, bands at 1 k-point): 87 min on 16 vCPUs (Intel Xeon).", "Our DFT code, r²SCAN single point (10 atoms, 49 k-points): 10 s on 4 vCPUs (AMD EPYC).", "Our DFT code, HSE06 single point with band energies (10 atoms, 100 k-points, bands at 1 k-point): 60 min on 16 vCPUs (AMD EPYC).", "Our DFT code, r²SCAN single point with band energies (10 atoms, 100 k-points, bands at 4 k-points): 12 s on 4 vCPUs (AMD EPYC).", "Our DFT code, r²SCAN DFPT Γ-point phonons, permittivity and Born charges with their ground state (10 atoms, 196 k-points, further k-points of its own for the field's response): 2.5 min on 16 vCPUs (AMD EPYC).", "pydefect, finite-size charge corrections, 26 runs: 2 to 4 s each on 4 vCPUs (AMD EPYC), summing to 61 s.", "Its runs, timed or not, include those on the perfect crystal, and the semilocal search for the defect's structures."]}}